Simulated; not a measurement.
{"formula": "Co2VGa", "space_group": "Fm-3m", "property": "relaxed structure and ground state", "method": {"name": "MS2", "program": "VASP 6.6.1", "in_general": "The crystal is relaxed with density functional theory in VASP, a plane-wave PAW code, using MS2, a meta-GGA functional, with spin. DFT starts from a learned potential's guess (PET-MAD or PET-OMat) where that lies near the starting structure, and from the starting structure too where the guess goes far. A few collinear magnetic orders are tried wherever a moment survives, and the relaxation keeps the starting symmetry unless such an order lowers it. All this is at 0 K, for perfectly ordered crystals, without zero-point energy, spin–orbit coupling, a Hubbard U or long-range dispersion forces. VASP gives the energies, forces and stresses, and our own optimiser moves the atoms and the cell, with the stress corrected for the finite cutoff. In our tests, runs on one structure settled in states up to 0.17 eV per atom apart, and volumes were up to 8% too small.", "caveats": ["In our tests on magnetic metals, MS2's runs in VASP on one structure settled in states up to 0.17 eV per atom apart."]}, "structure": {"cell": {"a": 5.712}, "sites": [["Co", "8c", 0.25, 0.25, 0.25], ["V", "4a", 0, 0, 0], ["Ga", "4b", 0.5, 0.5, 0.5]], "relaxed_in": "MS2", "starting_structure": "a measured one from the Crystallography Open Database", "before_relaxation": {"space_group": "Fm-3m", "cell": {"a": 5.782}, "sites": [["Co", "8c", 0.25, 0.25, 0.25], ["V", "4a", 0, 0, 0], ["Ga", "4b", 0.5, 0.5, 0.5]]}}, "values": {"volume_Å3_per_atom": 11.65, "density_g_per_cm3": 8.5, "formation_energy_eV_per_atom": -0.404, "band_gap_eV": 0.0, "magnetic_order": "ferromagnetic", "net_spin_moment_μB_per_formula_unit": 2.0, "largest_atomic_spin_moment_μB": 0.97}, "measured": ["Measured at an unlisted temperature: a = 5.782 Å (Dopovidi Akademii Nauk Ukrains'koi RSR, page 1329, 1962; COD 1524871). The relaxed volume is 3.6% smaller."], "notes_on_the_results": {"notes": ["Relaxed Co₂VGa: space group Fm-3m, 4 atoms in the primitive cell, 11.65 Å³ per atom, 8.50 g/cm³", "Neighbours: Co has 4 Ga at 2.47 Å, 4 V at 2.47 Å and 6 Co at 2.86 Å. V has 8 Co at 2.47 Å and 6 Ga at 2.86 Å. Ga has 8 Co at 2.47 Å and 6 V at 2.86 Å.", "Formation energy: −0.404 eV per atom, from ferromagnetic fcc Co (space group Fm-3m, not its usual form), bcc V (space group Im-3m) and α-Ga (space group Cmce).", "Magnetism: ferromagnetic, with a net moment of 2.00 μB per formula unit (μ₀M = 0.500 T). The moments within atomic spheres, whose radii are about 0.4 of each atom's shortest bond and so grow with it, are Co 0.97, V 0.19 μB.", "This is the lowest state found from eight collinear starts. On the structure relaxed from parallel spins, rougher runs with fewer k-points give the states these energies in meV per Co, by the share of Co–Co pairs that are opposed: parallel, 0; 1/6 at 2.86 Å, +45; half at 2.86 Å, +114; 1/3 at 2.86 Å (1.2 μB on Co), +127; all at 2.86 Å, +303. With each relaxed and with the full k-points, the best other state lies 39 meV per Co higher. The best other state turns over less often than the simplest orders do, as with two layers up and two down, or unevenly, as with one spin in four. The lowest of those simplest orders lies at +114 meV per Co with the full k-points. The list leaves out further states, from +129 up.", "Band gap (MS2): none, so it is a metal. Its electrons could fill whole bands, but these overlap the next by at least 1.15 eV. The density of states at the Fermi level, averaged over about 0.1 eV, is 0.27 per eV per atom. Its spin polarisation is 100%, in favour of the majority spin. It is a half-metal: the minority spin has a gap of 0.85 eV, with the Fermi level 0.41 eV above the gap's lower edge."]}, "run_times": {"this_calculation": ["VASP, MS2 single point, 9 runs (light settings): from 69 s (4 atoms, 5×5×5 k-mesh, spin-polarised) to 67 min (16 atoms, 128 k-points, spin-polarised) on 4 vCPUs, summing to 2.4 h.", "VASP, MS2 single point, 2 runs (spin-polarised): 11 min (8 atoms, 490 k-points) and 37 min (16 atoms, 256 k-points) on 16 vCPUs (Intel Xeon).", "The learned potential PET-OMat, finite-difference Hessian to precondition DFT's relaxation, 5 runs: from 7 s (8 atoms) to 10 s (16 atoms) on 4 vCPUs, summing to 43 s.", "VASP, MS2 relaxation, 5 runs (spin-polarised): from 3.1 min (4 atoms, 432 k-points, 3 steps) to 84 min (16 atoms, 128 k-points, 5 steps) on 16 vCPUs, summing to 2.3 h.", "VASP, MS2 single point with band energies (4 atoms, 13×13×13 k-mesh, bands at 107 k-points, spin-polarised): 11 min on 16 vCPUs (AMD EPYC).", "Together these used 62 vCPU-hours."]}}